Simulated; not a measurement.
{"step": "SiICH2CHCH2* → SiCH2CHCH2* + I*", "face": "NiSi(010)", "about": "Part of a network of reactions for the thermal atomic layer deposition of NiSi on itself. The slab was cut from the crystal at rev-vdW-DF2's lattice (a = 5.156, b = 3.364, c = 5.600 Å), and is 6.7 Å thick, with its lowest 40% of atoms held and Ni and Si outermost. In rev-vdW-DF2 its surface energy is 16% above that of the lowest face that was tried, (111), at chemical potentials midway between those of the film's equilibria with its two neighbouring solids. In rev-vdW-DF2's tests of this slab with Cl, CO and an adatom, a finer k-mesh than the energies' moved an energy of adsorption by up to 0.01 eV (0.9%), a wider cell (where the site was the same) by 0.05 eV (3.9%), and more held layers by 0.03 eV (2.3%), where the percentages are of those energies' mean size. Large adsorbates in the wide cell also shift the top atoms sideways, by up to 0.5 Å, which those tests don't cover. ", "method": "Plane-wave PAW DFT in our DFT code. rev-vdW-DF2 made the structures and vibrations, from starts that learned potentials proposed, and r²SCAN+rVV10, optB88-vdW and RPBE are single points on those structures. optB88-vdW is close kin to rev-vdW-DF2, so their agreement shows little, and RPBE has no dispersion, so it binds large fragments too weakly. A star marks what is adsorbed. Each fragment is alone in its cell on a clean face, where a film that grows is crowded and rough. Energies are electronic, with no zero-point energy unless they say so. The slab is Ni40Si40, with its lowest 32 atoms held, in a cell of 1.16 nm² by 22.5 Å, with a dipole correction. Its k-mesh is 2×2 shifted for structures and 3×3 shifted for energies, which are extrapolated from a Gaussian smearing of 0.2 eV. Each energy had a search for lower electronic states. rev-vdW-DF2's also tested for a magnet, and the other methods have spin only where it found one. Wavenumbers are with the slab held still, so by the reduced mass the stretch of a bond to one of its atoms is too low, by up to about half where that atom is much the lighter. Reactants and products are each at their lowest found, and apart, from runs that aren't among those timed here. Atoms count as bonded within 1.22 times the sum of their covalent radii plus 0.1 Å, and hollows of different stacking aren't told apart.", "search": "The learned potential PET-MAD began 18 scans and 40 guesses with the bonds half made, and refined the lowest, which it also tried at 24 other places. Another learned potential climbed from 32 copies of the lowest tops. DFT tried 3 of the lowest paths, and a lower one may exist. Moves between sites and conformers are taken to be faster than the step. One calculator jumped between all these structures, which is the likely cause of any warning on its trajectory's energy.", "known_errors": ["Against 15 barriers of small molecules on Ru, Rh, Ir and NiAl, derived from measurements (three are those of functionals that match molecular beams, one of them RPBE), the mean absolute error was 0.41 eV (46% of the mean size) in rev-vdW-DF2, 0.50 (55%) in r²SCAN+rVV10, 0.35 (39%) in optB88-vdW and 0.16 (18%) in RPBE. On average rev-vdW-DF2 put the 7 from the gas 0.56 eV (77%) too low, the 5 splittings on the surface 0.29 eV (31%) too low and the 3 recombinations 0.28 eV (22%) too high. In rev-vdW-DF2, 29 differences between them of over 0.2 eV (0.87 on average) were 58% off, and 86% had the right sign. So rev-vdW-DF2 missed our pass mark (0.2 eV and 25%, with differences under 50% off and 85% right in sign). RPBE met it. Trends between faces are barely tested. No measured case had a halogen, a precursor or a large ligand, or was on Mo or a silicide.", "A random 162 steps were searched again on PET-MAD alone, about three times as hard and from another seed. In rev-vdW-DF2 its top was over 0.1 eV lower (about 14% of a typical barrier) in 24, and that much higher in 11. Only 10 of the lower ones were converged saddles that lead to the products, and those were at most 0.5 eV lower.", "As a test of the program alone, VASP made r²SCAN+rVV10 single points on the same structures for 1099 steps of smaller fragments without spin. Its barriers differed from our DFT code's by a mean 0.004 eV (0.6% of their mean size), and by at most 0.03."], "outcome": "The top is a saddle that was converged on DFT's forces, with a negative curvature along its mode. DFT relaxations from its two sides gave the structures before and after it. Those could stop at 0.05 eV/Å, so either may be a shelf and no true minimum.", "top_above_the_reactants_eV": {"rev-vdW-DF2": 0.12, "r²SCAN+rVV10": 0.16, "optB88-vdW": 0.13, "RPBE": 0.2, "range": "0.08 eV, 52% of their mean size (0.04 eV without RPBE)"}, "reaction_energy_eV": {"rev-vdW-DF2": -0.05, "r²SCAN+rVV10": -0.07, "optB88-vdW": -0.02, "RPBE": 0.0, "range": "0.07 eV, of values near zero (0.05 eV without RPBE)", "signs": "too near zero to tell"}, "rates": {"about": "By transition-state theory, at kT/h over the highest in free energy of the top and the two sides, with no tunnelling, diffusion or count of equivalent paths. Where two fragments meet, a constant is per site, and is to be multiplied by both coverages. The adsorbate's atoms vibrate harmonically on a rigid slab, with imaginary modes and those under 50 cm⁻¹ raised to that, which understates the entropy of what is loosely bound.", "°C": [200, 300, 400], "forward": {"rev-vdW-DF2_zero_point_change_to_the_top_eV": -0.01, "rev-vdW-DF2_prefactor_over_the_top_at_300_°C_per_s": "1.6e+12", "log10_rate_constant_per_s": {"rev-vdW-DF2": [11.0, 11.2, 11.4], "r²SCAN+rVV10": [10.6, 10.9, 11.1], "optB88-vdW": [10.9, 11.2, 11.3], "RPBE": [10.2, 10.6, 10.8], "range": [0.8, 0.6, 0.6], "range_without_RPBE": [0.4, 0.3, 0.3]}}, "backward": {"rev-vdW-DF2_zero_point_change_to_the_top_eV": 0.0, "rev-vdW-DF2_prefactor_over_the_top_at_300_°C_per_s": "1.2e+12", "log10_rate_constant_per_s": {"rev-vdW-DF2": [10.3, 10.6, 10.8], "r²SCAN+rVV10": [9.7, 10.1, 10.4], "optB88-vdW": [10.5, 10.8, 11.0], "RPBE": [10.1, 10.4, 10.7], "range": [0.8, 0.7, 0.6], "range_without_RPBE": [0.8, 0.7, 0.6]}}}, "in_rev-vdW-DF2": {"apart": {"SiICH2CHCH2*": "C to 1 Si (×2); Si to 1 Ni and 2 Si; I to 1 Si", "SiCH2CHCH2*": "C to 1 Si (×2); Si to 1 Ni and 2 Si", "I*": "I to 1 Ni and 2 Si"}, "along_the_path": {"before": {"eV_against_the_top_on_the_structures_mesh": -0.12, "parting_Si9–I10_Å": 2.67, "bonded": "C to 1 Si (×2); Si to 1 Ni and 2 Si; I to 1 Si"}, "top": {"eV_against_the_top_on_the_structures_mesh": 0.0, "parting_Si9–I10_Å": 3.48, "bonded": "C to 1 Si (×2); Si to 1 Ni and 2 Si; I to 1 Si"}, "after": {"eV_against_the_top_on_the_structures_mesh": -0.04, "parting_Si9–I10_Å": 3.64, "bonded": "C to 1 Si (×2); Si to 1 Ni and 2 Si; I to 1 Ni and 1 Si"}}, "at_the_top": {"bonds_to_the_slab_Å": {"C1–Si(s)": [1.96], "C4–Si(s)": [1.95], "Si9–Ni(s)": [2.25], "Si9–Si(s)": [2.37, 2.6], "I10–Si(s)": [2.66]}, "own_bonds_Å": {"C1–C4": 1.54, "C4–C6": 1.54, "C6–Si9": 1.95}, "bader_charge_e": -1.3, "bader_charges_e": {"C1": -0.6, "C4": -0.59, "C6": -0.61, "Si9": 0.84, "I10": -0.38}, "work_function_eV": {"clean": 5.01, "with_it": 4.58}, "d_band_centre_of_the_bonded_atoms_when_clean_eV": -1.77, "largest_move_of_a_slab_atom_Å": 0.15, "wavenumbers_cm-1": "13i 39 102 142 171 209 253 277 310 344 463 531 615 714 745 872 953 993 1004 1033 1104 1165 1306 1380 1391 2732 2922 2941 2976 2999", "structure_Å": "C1 0.00 0.00 1.79; H2 0.97 -0.48 1.99; H3 -0.69 -0.23 2.62; C4 0.13 1.52 1.57; H5 -0.88 1.88 1.25; C6 0.60 2.50 2.67; H7 1.53 2.17 3.16; H8 -0.17 2.70 3.43; Si9 0.99 3.97 1.46; I10 -0.20 7.13 2.28; Si(s) -0.80 -0.59 0.11; Si(s) 1.24 1.83 0.00; Si(s) -0.85 4.49 0.06; Ni(s) 2.69 3.63 0.03; Si(s) 1.20 7.11 0.01"}}, "run_times": ["a search for a fragment's poses with the learned potential PET-MAD (90 atoms): 685 s on 16 vCPUs (AMD EPYC).", "a search for a step's saddles with the learned potential PET-MAD (90 atoms): 781 s on 16 vCPUs (Intel Xeon).", "rev-vdW-DF2 search for a saddle and its ends in our DFT code, with the learned potential PET-MAD choosing the steps (90 atoms): 629 s on 16 vCPUs (AMD EPYC).", "rev-vdW-DF2 relaxation of a slab in our DFT code (80 atoms): 40 s on 16 vCPUs (Intel Xeon).", "rev-vdW-DF2 single point on a slab in our DFT code, with a search for lower electronic states, 3 runs (80 to 90 atoms): 25 to 617 s each on 16 vCPUs (AMD EPYC, Intel Xeon).", "r²SCAN+rVV10 single point on a slab in our DFT code, with a search for lower electronic states, 2 runs (80 to 90 atoms): 181 to 243 s each on 16 vCPUs (AMD EPYC, Intel Xeon).", "optB88-vdW single point on a slab in our DFT code, with a search for lower electronic states, 2 runs (80 to 90 atoms): 48 to 96 s each on 16 vCPUs (Intel Xeon).", "RPBE single point on a slab in our DFT code, with a search for lower electronic states, 2 runs (80 to 90 atoms): 28 to 73 s each on 16 vCPUs (AMD EPYC, Intel Xeon).", "searches for saddles and their ends with a learned potential, and not DFT (90 atoms): 29 s on one shared H100.", "rev-vdW-DF2 force constants of an adsorbate by finite differences in our DFT code, 2 runs (90 atoms): 567 to 608 s each on 16 vCPUs (AMD EPYC, Intel Xeon)."]}